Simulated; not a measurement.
{"formula": "La5Ru2Bi", "space_group": "I4/mcm", "property": "plasma frequency and Fermi velocity", "method": {"name": "r²SCAN", "program": "The DFT code and BoltzTraP2 26.3.1", "known_error": "In our tests on 28 metals, its plasma frequencies missed the measured ones by 13% in the median and were mostly too high, most of all in the magnets Fe and FeSn, at 1.7 and 2.6 times the measured."}, "notes": ["BoltzTraP2 interpolated the bands from 14881 irreducible k-points. The sums over the Fermi surface are at 300 K, without spin–orbit coupling. The plasma frequency is Drude's, unscreened. All electrons are taken to have one mean free path λ, which isn't calculated. Correlations that make electrons heavier are left out."], "caution": "The crystal's structure or ground state is in some doubt; see the notes after the results.", "structure": {"cell": {"a": 8.301, "c": 14.064}, "sites": [["La", "4c", 0, 0, 0], ["La", "16l", 0.1546, 0.6546, 0.1302], ["Ru", "8h", 0.3049, 0.8049, 0], ["Bi", "4a", 0, 0, 0.25]], "relaxed_in": "r²SCAN", "starting_structure": "a calculated one from the Alexandria database"}, "values": {"plasma_frequency_eV": 2.07, "rms_fermi_velocity_1e5_m_per_s": 2.48, "resistivity_times_mean_free_path_1e-16_ohm_m2": 31.1, "lowest_plasma_frequency_eV": 1.85, "highest_plasma_frequency_eV": 2.17, "resistivity_times_mean_free_path_along_best_axis_1e-16_ohm_m2": 29.5, "resistivity_times_mean_free_path_along_worst_axis_1e-16_ohm_m2": 34.8}, "ground_state": {"method": "r²SCAN", "program": "dft", "energy_above_hull_meV_per_atom": 46, "magnetic_order": "none"}, "notes_on_the_results": {"notes": ["The plasma frequency is 2.17 eV in the ab plane and 1.85 along c, with a root mean square of 2.07. On their own k-mesh, these sums have 0.80 states per eV and atom at the Fermi level.", "The resistivity times λ is 29.5 × 10⁻¹⁶ Ω m² in the ab plane and 34.8 along c, with a harmonic mean of 31.1.", "The remaining notes are on the crystal's structure and ground state.", "The crystal's relaxation moved far from the starting structure."]}, "run_times": {"this_property": ["r²SCAN single point with band energies, 35 runs (16 atoms, 5×5×5 k-mesh): from 10 s (bands at 50 k-points) to 2.4 min (bands at 992 k-points) on 16 vCPUs (AMD EPYC), summing to 55 min.", "BoltzTraP2, band interpolation and Boltzmann transport, 6 runs (16 atoms, 9 bands): from 3 s (22 irreducible k-points) to 29 s (2,041 irreducible k-points) on 4 vCPUs (AMD EPYC), summing to 48 s.", "BoltzTraP2, band interpolation and Boltzmann transport, 2 runs (16 atoms, 9 bands): 2.9 min (5,517 irreducible k-points) and 18 min (14,881 irreducible k-points) on 32 vCPUs.", "Together these used 26 vCPU-hours."]}}